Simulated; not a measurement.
{"formula": "C36H20Fe4O12P2S2", "space_group": "P-1", "property": "Bader charges", "method": {"name": "r²SCAN+rVV10, with Bader's analysis of the density", "program": "our DFT code", "known_error": "In our tests on over 100 crystals, our DFT code's and VASP's mean charges of an element differed by 0.01 e in the median, and by about 0.3 e at most, in perchlorates, where our DFT code's match a calculation with all the electrons."}, "notes": ["Sites are numbered by element in the order of the structure's list, and are given only where an element's atoms differ by 0.05 e or more.", "A Bader charge is not an oxidation state: in a salt it's usually smaller, and in an alloy it also counts how the atoms share the space.", "Our own script averages the atoms' charges, and gives any maximum of the density on a bond between two like atoms of a non-metal or metalloid to those atoms.", "The remaining notes are on the crystal's structure and ground state.", "In a crystal of molecules, the gap in r²SCAN+rVV10 was typically 35 to 45% narrower than by G₀W₀ in our tests."], "values": {"mean_charges_e": {"Fe": 0.71, "H": 0.07, "C": 0.24, "P": 1.1, "O": -1.2, "S": -0.3}, "charges_of_unlike_sites_e": {"C1": -0.03, "C2": 0.98, "C3": -0.03, "C4": -0.03, "C5": 0.99, "C6": -0.04, "C7": -0.67, "C8": 0.99, "C9": -0.65, "C10": -0.04, "C11": 0.99, "C12": -0.04, "C13": -0.03, "C14": 0.99, "C15": -0.04, "C16": 0.99, "C17": -0.04, "C18": -0.02}, "mean_basin_volumes_Å3": {"Fe": 10.1, "H": 6.3, "C": 11.2, "P": 13.5, "O": 20.2, "S": 21.6}}, "structure": {"cell": {"a": 9.884, "b": 10.387, "c": 11.236, "alpha": 103.37, "beta": 101.74, "gamma": 116.99}, "sites": [["Fe", "2i", 0.0935, 0.2197, 0.3824], ["Fe", "2i", 0.1902, 0.8874, 0.5966], ["H", "2i", -0.017, 0.0615, 0.891], ["H", "2i", 0.1037, 0.5958, 0.7439], ["H", "2i", 0.0936, 0.3173, 0.0601], ["H", "2i", 0.1319, 0.4688, 0.897], ["H", "2i", 0.229, 0.6115, 0.1366], ["H", "2i", 0.2816, 1.0163, 0.0688], ["H", "2i", 0.3071, 0.8872, 0.2199], ["H", "2i", 0.393, 0.5003, 0.1663], ["H", "2i", 0.4679, 0.1745, 0.9227], ["H", "2i", 0.4223, 0.5717, 0.9051], ["C", "2i", 0.1132, 0.1418, 0.9345], ["C", "2i", 0.1177, 0.7945, 0.4237], ["C", "2i", 0.1492, 0.6615, 0.8479], ["C", "2i", 0.1649, 0.5889, 0.9347], ["C", "2i", 0.1598, 0.3934, 0.353], ["C", "2i", 0.1761, 0.2861, 0.031], ["C", "2i", 0.1881, 0.8158, 0.8943], ["C", "2i", 0.2118, 0.3237, 0.5526], ["C", "2i", 0.2177, 0.1004, 0.8953], ["C", "2i", 0.2201, 0.6688, 0.0688], ["C", "2i", 0.2271, 0.177, 0.3263], ["C", "2i", 0.2485, 0.8966, 0.0297], ["C", "2i", 0.2634, 0.8233, 0.1158], ["C", "2i", 0.268, 0.7694, 0.6205], ["C", "2i", 0.3432, 0.3886, 0.0898], ["C", "2i", 0.3749, 0.0552, 0.6247], ["C", "2i", 0.3856, 0.2057, 0.9524], ["C", "2i", 0.4477, 0.3484, 0.0498], ["P", "2i", 0.1436, 0.9058, 0.7836], ["O", "2i", 0.0738, 0.7327, 0.3126], ["O", "2i", 0.2115, 0.5079, 0.3351], ["O", "2i", 0.2909, 0.392, 0.6612], ["O", "2i", 0.3183, 0.1507, 0.2952], ["O", "2i", 0.3208, 0.6935, 0.6345], ["O", "2i", 0.491, 0.1653, 0.6364], ["S", "2i", 0.0508, 0.0092, 0.5969]], "relaxed_in": "r²SCAN+rVV10", "starting_structure": "a measured one from the Crystallography Open Database"}, "ground_state": {"method": "r²SCAN+rVV10", "program": "our DFT code", "energy_above_hull_meV_per_atom": 331, "magnetic_order": "none"}, "notes_on_the_results": {"notes": ["The basins leave out 6% of the cell, where the density is under 0.001 electrons per bohr³.", "The remaining notes are on the crystal's structure and ground state.", "Its volume ends 8% smaller than in the measured structure from which it began. The calculation leaves out thermal and zero-point expansion."]}, "run_times": {"this_property": ["Our DFT code, r²SCAN+rVV10 single point with Bader charges (76 atoms, 48 k-points): 2.4 min on 16 vCPUs (Intel Xeon)."]}}